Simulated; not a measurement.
{"formula": "CoC2N4H2", "space_group": "Pnnm", "property": "lattice thermal conductivity", "of": {"temperature_K": 600}, "method": {"name": "the phonons' Boltzmann equation with three-phonon, four-phonon and isotope scattering but none by spins, and wave-like tunnelling between branches, on forces from r²SCAN", "program": "The DFT code, phono3py 4.13 and FourPhonon 1.3, with our own scripts for the force constants", "known_error": "In our tests near 300 K, some in PBEsol, crystals that were too anharmonic for this method or had imaginary modes came out at 0.3 to 4 times the measured value."}, "notes": ["The crystal is taken as perfectly ordered, and any mixing of its elements on one kind of site, as in a solid solution, would usually lower the conductivity, and greatly if their masses differ widely.", "The forces are those of the ferromagnetic state that was calculated, at 0 K. Heat that the spins carry is left out, and so is their scattering of phonons. That scattering would lower the lattice's part, above all where the spins are disordered. In our test at 300 K, MnF₂, MnO and MnTe, and NiO and Fe₂O₃ with a U, came out at 0.7 to 1.4 times their measured conductivities, but Cr₂O₃ at 3.4 times.", "An element's sites are numbered in the order in which the structure lists them.", "Wavevectors q are in the reciprocal axes of the conventional cell.", "The remaining notes are on the crystal's structure and ground state.", "r²SCAN can choose the wrong magnetic order, or give one to a crystal that really has none."], "caution": "Some of these results are doubtful; see the notes after them.", "structure": {"cell": {"a": 6.581, "b": 8.629, "c": 3.261}, "sites": [["Co", "2a", 0, 0, 0], ["C", "4g", 0.1692, 0.3457, 0], ["N", "4g", 0.0766, 0.2299, 0], ["N", "4g", 0.2823, 0.469, 0], ["H", "4g", 0.1994, 0.5688, 0]], "relaxed_in": "r²SCAN", "starting_structure": "a calculated one from the Materials Project"}, "values": {"conductivity_W_per_m_K": null}, "ground_state": {"method": "r²SCAN", "program": "dft", "energy_above_hull_meV_per_atom": 173, "magnetic_order": "ferromagnetic"}, "notes_on_the_results": {"notes": ["The conductivity isn't settled, since the calculation gives its phonons a mean width of 24.7% of their frequencies, counting none as over 100%, which is too wide for the method, whose limit is 8%. That width may be the method's error, since the crystal has stiff bonds, with phonons up to 3461 cm⁻¹, and where such bonds swing, as in a molecular ion, this method can overstate four-phonon scattering. Without four-phonon scattering, whose calculated rates are unsure once they are so high, the mean width would be 4.2%. The fitted force constants give no imaginary phonon.", "The solution itself came to 2.34 W/(m K), as a mean over directions. That and the figures below may be far off, and count as no values. In our tests, crystals that were too anharmonic mostly came out at 0.4 to 0.9 times their measured conductivities, but CuI at 4 times. The force constants were fitted to the forces in 78 randomly displaced supercells, with Born charges found by perturbation theory with PBEsol+U, on the crystal as relaxed in that, with a U of 3.32 eV on Co.", "By direction, the solution came to 1.75 W/(m K) along a, 3.29 along b and 1.99 along c.", "The heat capacity is 3.01 MJ/(m³ K). In displacements as large as classical thermal motion's, the cubic forces are 23% of the harmonic ones. The strongest bonds set that figure, which says little of a loosely held atom. Over all the modes, most of which carry little heat, the phonons' widths are on average 24.7% of their frequencies, and would be 4.2% without four-phonon scattering. Four-phonon collisions make 50% of the scattering of those that carry the heat.", "Half of the heat is carried by phonons below 68 cm⁻¹, and nine tenths below 169, in a spectrum that reaches 3461 and whose widest gap runs from 2284 to 3447. Half is carried by free paths of over 4.4 nm, in modes that hold 1.2% of the heat capacity. Half is carried by phonons that are faster than 3.6 km/s, and half by those that live longer than 1.2 ps. These medians follow whichever modes still carry the heat, so more scattering can raise them.", "By frequency, in steps of 25 cm⁻¹ from zero, the shares of the heat are 5, 31, 22, 16, 9, 5, 3, 2, 2 and 2%, with 4% above 250. By branch, counted from the lowest at each wavevector, the first 6 carry 17, 31, 21, 11, 6 and 3%, and the other 48 together 12%.", "These are the 8 modes with the largest shares of the heat on this mesh of 455 wavevectors, each with its number of equivalent wavevectors, its frequency, speed and lifetime, and their joint share: branch 2 at q = (1/7, 1/5, 1/13), ×8, 45 cm⁻¹, 4.8 km/s, 4.5 ps, 4.6%; branch 2 at q = (0, 0, 1/13), ×2, 17 cm⁻¹, 2.4 km/s, 32 ps, 2.8%; branch 2 at q = (1/7, 0, 1/13), ×4, 38 cm⁻¹, 4.3 km/s, 5.8 ps, 2.7%; branch 3 at q = (0, 0, 1/13), ×2, 43 cm⁻¹, 5.3 km/s, 6.3 ps, 2.7%; branch 3 at q = (1/7, 0, 0), ×2, 35 cm⁻¹, 4.6 km/s, 7.4 ps, 2.1%; branch 2 at q = (1/7, 0, 0), ×2, 35 cm⁻¹, 4.7 km/s, 5.6 ps, 1.7%; branch 2 at q = (0, 1/5, 0), ×2, 36 cm⁻¹, 4.6 km/s, 5.3 ps, 1.7%; branch 3 at q = (1/7, 0, 1/13), ×4, 45 cm⁻¹, 4.9 km/s, 2.8 ps, 1.7%. The modes nearest Γ also stand for the longer waves that the mesh misses, so their shares, and those of the lowest frequencies, depend on the mesh. The four-phonon rates are sampled at random, so the lifetime and share of a mode that is scattered mostly that way can be far off.", "It would be 79% higher without four-phonon scattering, the same with one isotope of each element, and the same by relaxation times, which treat every collision as resisting the flow. Tunnelling between modes gives 48% of it, or 1.1 W/(m K), which is left out of the shares of the heat above. Our own correction for the longest sound waves, which phono3py's mesh samples poorly, gives 6% of the conductivity. In grains of 100 nm, whose walls scatter every phonon, it is 2.22 W/(m K), or 95% as much. That includes 1.1 W/(m K) of tunnelling, which was calculated again with the walls' scattering added to the modes' widths. Of the heat in those grains, tunnelling aside, half is carried below 70 cm⁻¹ and nine tenths below 177, and the lowest three branches carry 66%. With tunnelling, the conductivity within such a grain is 1.66 W/(m K) along a, 3.21 along b and 1.80 along c. Tunnelling isn't calculated again for the mean values without four-phonon scattering and with one isotope of each element, but is held at 1.1 W/(m K).", "By the fitted force constants, the lowest optical mode at Γ is 59 cm⁻¹, moving the atoms mostly along c, with 59% of its kinetic energy on Co and 39% on N (24% on N2 and 14% on N1); and the lowest mode of the waves that double the cell, at q = (1/2, 0, 0), is 35 cm⁻¹, moving the atoms mostly along c, with 48% of its kinetic energy on Co, 39% on N (22% on N2 and 18% on N1) and 11% on C. Under 40 cm⁻¹ the fit can be off by tens of cm⁻¹, and can hide a weak instability. A mode can be low because its atoms are heavy, so these shares needn't show which atom is held most loosely.", "At 600 K its phonons are strongly damped. Heat then also shifts their frequencies, which is left out, and can change the value by a third or more. The widths and the four-phonon share may be too high, and the conductivity too low, since the crystal has stiff bonds, with phonons up to 3461 cm⁻¹, and where such bonds swing, as in a molecular ion, this method can overstate four-phonon scattering. Hydrogen's zero-point motion is large, and its effect on the force constants is left out. In our test, r²SCAN gave LiH 1.5 times its measured conductivity, and NaH 3 times a pressed pellet's.", "A separate calculation of its harmonic spectrum, by frozen waves, found no imaginary mode at its own wavevectors.", "The remaining notes are on the crystal's structure and ground state.", "Without a U, the gap in r²SCAN of a compound with moments on an open d shell can be several times too narrow."]}, "run_times": {"this_property": ["Drawing of randomly displaced supercells: 2 s on 4 vCPUs (AMD EPYC).", "r²SCAN single point, 82 runs (spin-polarised): from 19 s (54 atoms, 10 k-points) to 4.2 min (90 atoms, 2×2×2 k-mesh) on 16 vCPUs, summing to 74 min.", "PBEsol+U single point, 5 runs (18 atoms, spin-polarised): from 5 s (36 k-points, light settings) to 17 s (60 k-points) on 4 vCPUs (Intel Xeon), summing to 48 s.", "PBEsol+U search for the lowest filling of the orbitals, 2 runs (18 atoms, 20 k-points, spin-polarised, light settings): 6 to 33 s each on 4 vCPUs (Intel Xeon).", "PBEsol+U relaxation (18 atoms, 60 k-points, spin-polarised, 8 steps): 11 s on 16 vCPUs (AMD EPYC).", "PBEsol+U single point with band energies, 2 runs (18 atoms, 192 k-points, spin-polarised): 7 s (bands at 85 k-points) and 8 s (bands at 17 k-points) on 16 vCPUs (AMD EPYC).", "PBEsol+U single point with band energies (18 atoms, 192 k-points, bands at 8 k-points, spin-polarised): 13 s on 4 vCPUs (Intel Xeon).", "PBEsol+U DFPT permittivity and Born charges with their ground state (18 atoms, 72 k-points, further k-points of its own for the field's response, spin-polarised): 93 s on 16 vCPUs (Intel Xeon).", "phono3py and FourPhonon, phonon Boltzmann transport with three-phonon scattering and randomly sampled four-phonon processes, after a fit of force constants to given forces (18 atoms, 455 three-phonon q-points): 6.0 min on 16 vCPUs (AMD EPYC).", "Together these used 22 vCPU-hours."]}}